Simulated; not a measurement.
{"material": "BaHf₀.₅Ge₀.₅O₃/KNbO₃ on KNbO₃(001)", "family": "junctions of perovskite oxides", "design": {"substrate": "KNbO3", "face": "001", "first": "BaHf0.5Ge0.5O3", "second": "KNbO3"}, "junction": "BaHf₀.₅Ge₀.₅O₃/KNbO₃ on KNbO₃(001)", "structure": "perovskite", "substrate": "KNbO₃", "face": "(001)", "method": {"program": "dft", "version": "0.2.0 for most permittivities and relaxations of superlattices", "settings": "PAW at 520 eV. Each layer is relaxed in r²SCAN as a strained bulk crystal. Its band edges are those of a dielectric-dependent hybrid, which is PBE0 with its share of exact exchange set once to the inverse of the layer's electronic permittivity in r²SCAN. r²SCAN adds the shifts from a finer k-mesh and from spin–orbit coupling. The potentials at the atoms of an r²SCAN superlattice line up the two layers, whose middles are held while the interfaces relax, and the barriers are the mean of its two interfaces'."}, "check_against_measurements": {"summary": "The barrier for holes was compared with five measured junctions (Schafranek et al., 2011; Treske et al., 2015; Baniecki et al., 2017; Kim et al., 2019; Hoffmann et al., 2026), which are too few for a verdict. Two of the five are photoemission values that their authors think 0.3 and 0.4 eV too small, and two more junctions were left out since laboratories disagree. Its mean error was 0.58 eV in a value, more than the measured values' mean size of 0.34 eV, and 0.43 eV in a change between two junctions, which beats predicting no change (0.73 eV) only through one of the five. Two barriers calculated as 1.1 eV were measured as 0.16 and 0.30 eV, and one calculated as −0.54 eV as 0.15 eV. HSE06, which hadn't been chosen beforehand, did better on the same five, with 0.37 eV in a value and 0.16 eV in a change. The barrier for electrons did worse than predicting no change, with a mean error of 1.2 eV on six junctions, whose values were derived from valence offsets and gaps, or from tunnelling fits that their authors call underestimates (Kim et al., 2017 and 2019; Cho et al., 2021). Alloys and the gaps are unchecked.", "properties": {"barrier for holes": {"bar": "missed, with too few cases, an error in a change of 0.43 eV, against a bar of 0.35 and 0.73 for predicting no change, and an error in a value of 0.58 eV, against a bar of 0.17", "least_change_taken_as_resolved": "0.75 eV"}}, "failed": {"barrier for electrons": "an error in a change of 0.83 eV, against a bar of 0.13 and 0.27 for predicting no change"}}, "warnings": "An alloy is one small ordered cell, the interfaces are undoped, and the atoms don't vibrate. Whether a layer could be grown, or would relax its strain, separate or take another structure, is untested. Each bulk layer keeps a centre of inversion, so a ferroelectric is calculated unpolarised. The superlattice's free planes can polarise. In five junctions with a titanate, barring their moves in the plane changed the r²SCAN line-up by up to 0.05 eV. Relaxed in the DFT code's r²SCAN, eleven alloys' lattice constants lay from 0.1% below to 0.8% above the interpolated ones, so an alloy's strains can be out by that much. Two B cations in equal amounts are in rock-salt order, whose gap may be far from a random alloy's. The layers share an AO plane at one interface and a BO₂ plane at the other, and the barriers are the mean of the two. Those planes leave no charge even where the cations' valences differ, so any electron gas is left out.", "definitions": "The barrier for electrons is the second layer's conduction edge less the first's, and that for holes is the first's valence edge less the second's. Of the four methods, the last is the result, and the only one that the check against measurements speaks of. The substrate only sets the lattice in the plane. Strain is positive under tension, against a lattice that in an alloy is interpolated linearly between calculated ones.", "barriers_from_the_first_layer_into_the_second_eV": {"r²SCAN": {"electrons": -2.971, "holes": 0.137}, "HSE06": {"electrons": -3.159, "holes": 0.049}, "dielectric-dependent hybrid": {"electrons": -3.272, "holes": -0.267}, "that hybrid with spin–orbit coupling": {"electrons": -3.302, "holes": -0.273}}, "calculated_alignment": "straddling (type I)", "layers": [{"material": "BaHf₀.₅Ge₀.₅O₃", "is_an_ordered_model_of_an_alloy": true, "strains_along_the_cell_vectors_in_the_plane_percent": [-1.26, -1.26], "principal_strains_in_the_plane_percent": [-1.26, -1.26], "strain_along_the_growth_percent": 0.29, "mean_bonds_A": {"Hf–O": 2.087, "Ge–O": 1.93}, "mean_B_O_B_angles_degrees": {"in the plane": 180.0, "across the plane": 180.0}, "electronic_permittivity_r2scan": 4.37, "share_of_exact_exchange": 0.229, "orbitals_of_the_edges_r2scan": {"valence": {"O 2p": 1.0}, "conduction": {"O 2s": 0.187, "O 2p": 0.148, "Hf 6s": 0.02, "Hf 5d": 0.255, "Ge 4s": 0.385, "Ba 5p": 0.006}}, "gap_eV": {"r²SCAN": 4.781, "HSE06": 5.939, "dielectric-dependent hybrid": 6.473, "that hybrid with spin–orbit coupling": 6.464}, "structure_before_relaxing_A": {"symbols": ["O", "O", "O", "O", "O", "O", "O", "O", "O", "O", "O", "O", "Hf", "Ge", "Ge", "Hf", "Ba", "Ba", "Ba", "Ba"], "cell": [[5.652, 0.0, 0.0], [0.0, 5.652, 0.0], [0.0, 0.0, 8.156716]], "positions": [[1.2717, 1.5543, -0.203917], [4.0977, 1.2717, 0.203917], [1.5543, 4.3803, -0.203917], [4.3803, 4.0977, 0.203917], [0.282601, 0.0, 2.039179], [2.543399, 2.826, 2.039179], [1.2717, 1.5543, 4.282275], [4.0977, 1.2717, 3.874441], [1.5543, 4.3803, 4.282275], [4.3803, 4.0977, 3.874441], [-0.282601, 0.0, 6.117537], [3.108601, 2.826, 6.117537], [0.0, 0.0, 0.0], [2.826, 2.826, 0.0], [0.0, 0.0, 4.078358], [2.826, 2.826, 4.078358], [2.826, 0.0, 2.039179], [0.0, 2.826, 2.039179], [2.826, 0.0, 6.117537], [0.0, 2.826, 6.117537]]}, "structure_after_relaxing_A": {"symbols": ["O", "O", "O", "O", "O", "O", "O", "O", "O", "O", "O", "O", "Hf", "Ge", "Ge", "Hf", "Ba", "Ba", "Ba", "Ba"], "cell": [[5.652, 0.0, 0.0], [0.0, 5.652, 0.0], [0.000127, 0.0, 8.118394]], "positions": [[1.470986, 1.470822, 8.118294], [4.18118, 1.470846, 0.000115], [1.470947, 4.181154, 8.118279], [4.181141, 4.181178, 0.0001], [0.000173, 3.7e-05, 2.100812], [2.82589, 2.826037, 1.958385], [1.355244, 1.355154, 4.059313], [4.296923, 1.355178, 4.059097], [1.355204, 4.296822, 4.059297], [4.296883, 4.296846, 4.059082], [5.651954, -3.7e-05, 6.017582], [2.826237, 2.825963, 6.160009], [0.0, 0.0, 0.0], [2.826, 2.826, 0.0], [6.3e-05, 0.0, 4.059197], [2.826063, 2.826, 4.059197], [2.826018, 3e-06, 2.029603], [4.6e-05, 2.826003, 2.029594], [2.826109, -3e-06, 6.088791], [8.1e-05, 2.825997, 6.0888]]}}, {"material": "KNbO₃", "is_an_ordered_model_of_an_alloy": false, "strains_along_the_cell_vectors_in_the_plane_percent": [0.0, 0.0], "principal_strains_in_the_plane_percent": [0.0, 0.0], "strain_along_the_growth_percent": 0.0, "mean_bonds_A": {"Nb–O": 1.998}, "mean_B_O_B_angles_degrees": {"in the plane": 180.0, "across the plane": 180.0}, "electronic_permittivity_r2scan": 5.73, "share_of_exact_exchange": 0.174, "orbitals_of_the_edges_r2scan": {"valence": {"O 2p": 1.0}, "conduction": {"Nb 4d": 1.0}}, "gap_eV": {"r²SCAN": 1.947, "HSE06": 2.828, "dielectric-dependent hybrid": 2.934, "that hybrid with spin–orbit coupling": 2.889}, "structure_before_relaxing_A": {"symbols": ["O", "O", "O", "O", "O", "O", "O", "O", "O", "O", "O", "O", "Nb", "Nb", "Nb", "Nb", "K", "K", "K", "K"], "cell": [[5.652, 0.0, 0.0], [0.0, 5.652, 0.0], [0.0, 0.0, 7.992]], "positions": [[1.2717, 1.5543, -0.199828], [4.0977, 1.2717, 0.199828], [1.5543, 4.3803, -0.199828], [4.3803, 4.0977, 0.199828], [0.28256, 0.0, 1.998], [2.54344, 2.826, 1.998], [1.2717, 1.5543, 4.195828], [4.0977, 1.2717, 3.796172], [1.5543, 4.3803, 4.195828], [4.3803, 4.0977, 3.796172], [-0.28256, 0.0, 5.994], [3.10856, 2.826, 5.994], [0.0, 0.0, 0.0], [2.826, 2.826, 0.0], [0.0, 0.0, 3.996], [2.826, 2.826, 3.996], [2.826, 0.0, 1.998], [0.0, 2.826, 1.998], [2.826, 0.0, 5.994], [0.0, 2.826, 5.994]]}, "structure_after_relaxing_A": {"symbols": ["O", "O", "O", "O", "O", "O", "O", "O", "O", "O", "O", "O", "Nb", "Nb", "Nb", "Nb", "K", "K", "K", "K"], "cell": [[5.652, 0.0, 0.0], [0.0, 5.652, 0.0], [0.0, 0.0, 7.992261]], "positions": [[1.413109, 1.412932, 7.992041], [4.239109, 1.413068, 0.00022], [1.412891, 4.238932, 7.992041], [4.238891, 4.239068, 0.00022], [-0.000508, -0.000347, 1.998065], [2.826508, 2.825653, 1.998065], [1.413109, 1.412932, 3.99635], [4.239109, 1.413068, 3.99591], [1.412891, 4.238932, 3.99635], [4.238891, 4.239068, 3.99591], [5.652508, 0.000347, 5.994196], [2.825492, 2.826347, 5.994196], [0.0, -0.0, 0.0], [2.826, 2.826, 0.0], [0.0, -0.0, 3.99613], [2.826, 2.826, 3.99613], [2.825328, -0.000307, 1.998065], [0.000672, 2.825693, 1.998065], [2.826672, 0.000307, 5.994196], [-0.000672, 2.826307, 5.994196]]}}], "superlattice": {"thicknesses_A": {"BaHf₀.₅Ge₀.₅O₃": 22.3, "KNbO₃": 26.0}, "atoms_held": [1, 3, 6, 8, 11, 14, 17, 20, 23, 26, 29, 31, 34, 36, 39, 42, 45, 48, 51, 53, 56, 59, 63, 66, 70, 73, 76, 79, 82, 85, 89, 92, 95, 98, 102, 105, 108, 111, 115, 118], "structure_before_relaxing_A": {"symbols": ["O", "O", "O", "O", "O", "O", "O", "O", "O", "O", "O", "O", "O", "O", "O", "O", "O", "O", "O", "O", "O", "O", "O", "O", "O", "O", "O", "O", "O", "O", "O", "O", "O", "Hf", "Hf", "Hf", "Ge", "Ge", "Ge", "Ge", "Ge", "Hf", "Hf", "Hf", "Ba", "Ba", "Ba", "Ba", "Ba", "Ba", "Ba", "Ba", "Ba", "Ba", "Ba", "O", "O", "O", "O", "O", "O", "O", "O", "O", "O", "O", "O", "O", "O", "O", "O", "O", "O", "O", "O", "O", "O", "O", "O", "O", "O", "O", "O", "O", "O", "O", "O", "O", "O", "O", "O", "O", "O", "O", "Nb", "Nb", "Nb", "Nb", "Nb", "Nb", "Nb", "Nb", "Nb", "Nb", "Nb", "Nb", "Nb", "K", "K", "K", "K", "K", "K", "K", "K", "K", "K", "K", "K", "K"], "cell": [[5.652, 0.0, 0.0], [0.0, 5.652, 0.0], [0.000349, 0.0, 48.300432]], "positions": [[1.471208, 1.470822, 48.300332], [1.470986, 1.470822, 8.118294], [1.471113, 1.470822, 16.236688], [4.181307, 1.470846, 8.118509], [4.181434, 1.470846, 16.236903], [1.471169, 4.181154, 48.300317], [1.470947, 4.181154, 8.118279], [1.471074, 4.181154, 16.236673], [4.181268, 4.181178, 8.118494], [4.181395, 4.181178, 16.236888], [0.000173, 3.7e-05, 2.100812], [0.0003, 3.7e-05, 10.219206], [0.000427, 3.7e-05, 18.3376], [2.82589, 2.826037, 1.958385], [2.826017, 2.826037, 10.076779], [2.826144, 2.826037, 18.195173], [1.355244, 1.355154, 4.059313], [1.355371, 1.355154, 12.177707], [1.355498, 1.355154, 20.296101], [4.296923, 1.355178, 4.059097], [4.29705, 1.355178, 12.177491], [4.297177, 1.355178, 20.295885], [1.355204, 4.296822, 4.059297], [1.355331, 4.296822, 12.177691], [1.355458, 4.296822, 20.296085], [4.296883, 4.296846, 4.059082], [4.29701, 4.296846, 12.177476], [4.297137, 4.296846, 20.29587], [5.651954, 5.651963, 6.017582], [5.652081, 5.651963, 14.135976], [2.826237, 2.825963, 6.160009], [2.826364, 2.825963, 14.278403], [2.826491, 2.825963, 22.396797], [0.0, -0.0, -0.0], [0.000127, -0.0, 8.118394], [0.000254, -0.0, 16.236788], [2.826127, 2.826, 8.118394], [2.826254, 2.826, 16.236788], [6.3e-05, -0.0, 4.059197], [0.00019, -0.0, 12.177591], [0.000317, -0.0, 20.295985], [2.826063, 2.826, 4.059197], [2.82619, 2.826, 12.177591], [2.826317, 2.826, 20.295985], [2.826018, 3e-06, 2.029603], [2.826145, 3e-06, 10.147997], [2.826272, 3e-06, 18.266391], [4.6e-05, 2.826003, 2.029594], [0.000173, 2.826003, 10.147988], [0.0003, 2.826003, 18.266382], [2.826109, 5.651997, 6.088791], [2.826236, 5.651997, 14.207185], [8.1e-05, 2.825997, 6.0888], [0.000208, 2.825997, 14.207194], [0.000335, 2.825997, 22.325588], [1.413458, 1.412932, 24.323429], [1.413458, 1.412932, 32.31569], [1.413458, 1.412932, 40.307951], [4.239458, 1.413068, 24.323869], [4.239458, 1.413068, 32.31613], [4.239458, 1.413068, 40.308391], [4.239109, 1.413068, 0.00022], [1.41324, 4.238932, 24.323429], [1.41324, 4.238932, 32.31569], [1.41324, 4.238932, 40.307951], [4.23924, 4.239068, 24.323869], [4.23924, 4.239068, 32.31613], [4.23924, 4.239068, 40.308391], [4.238891, 4.239068, 0.00022], [5.651841, 5.651653, 26.321714], [5.651841, 5.651653, 34.313975], [5.651841, 5.651653, 42.306236], [2.826857, 2.825653, 26.321714], [2.826857, 2.825653, 34.313975], [2.826857, 2.825653, 42.306236], [1.413458, 1.412932, 28.319999], [1.413458, 1.412932, 36.31226], [1.413458, 1.412932, 44.304521], [4.239458, 1.413068, 28.319559], [4.239458, 1.413068, 36.31182], [4.239458, 1.413068, 44.304081], [1.41324, 4.238932, 28.319999], [1.41324, 4.238932, 36.31226], [1.41324, 4.238932, 44.304521], [4.23924, 4.239068, 28.319559], [4.23924, 4.239068, 36.31182], [4.23924, 4.239068, 44.304081], [0.000857, 0.000347, 22.325584], [0.000857, 0.000347, 30.317845], [0.000857, 0.000347, 38.310106], [0.000857, 0.000347, 46.302367], [2.825841, 2.826347, 30.317845], [2.825841, 2.826347, 38.310106], [2.825841, 2.826347, 46.302367], [0.000349, -0.0, 24.323649], [0.000349, -0.0, 32.31591], [0.000349, -0.0, 40.308171], [2.826349, 2.826, 24.323649], [2.826349, 2.826, 32.31591], [2.826349, 2.826, 40.308171], [2.826, 2.826, 0.0], [0.000349, -0.0, 28.319779], [0.000349, -0.0, 36.31204], [0.000349, -0.0, 44.304301], [2.826349, 2.826, 28.319779], [2.826349, 2.826, 36.31204], [2.826349, 2.826, 44.304301], [2.825677, 5.651693, 26.321714], [2.825677, 5.651693, 34.313975], [2.825677, 5.651693, 42.306236], [0.001021, 2.825693, 26.321714], [0.001021, 2.825693, 34.313975], [0.001021, 2.825693, 42.306236], [2.827021, 0.000307, 22.325584], [2.827021, 0.000307, 30.317845], [2.827021, 0.000307, 38.310106], [2.827021, 0.000307, 46.302367], [5.651677, 2.826307, 30.317845], [5.651677, 2.826307, 38.310106], [5.651677, 2.826307, 46.302367]]}, "structure_after_relaxing_A": {"symbols": ["O", "O", "O", "O", "O", "O", "O", "O", "O", "O", "O", "O", "O", "O", "O", "O", "O", "O", "O", "O", "O", "O", "O", "O", "O", "O", "O", "O", "O", "O", "O", "O", "O", "Hf", "Hf", "Hf", "Ge", "Ge", "Ge", "Ge", "Ge", "Hf", "Hf", "Hf", "Ba", "Ba", "Ba", "Ba", "Ba", "Ba", "Ba", "Ba", "Ba", "Ba", "Ba", "O", "O", "O", "O", "O", "O", "O", "O", "O", "O", "O", "O", "O", "O", "O", "O", "O", "O", "O", "O", "O", "O", "O", "O", "O", "O", "O", "O", "O", "O", "O", "O", "O", "O", "O", "O", "O", "O", "O", "Nb", "Nb", "Nb", "Nb", "Nb", "Nb", "Nb", "Nb", "Nb", "Nb", "Nb", "Nb", "Nb", "K", "K", "K", "K", "K", "K", "K", "K", "K", "K", "K", "K", "K"], "cell": [[5.652, 0.0, 0.0], [0.0, 5.652, 0.0], [0.000349, 0.0, 48.300432]], "positions": [[1.444864, 1.445843, 48.364951], [1.470986, 1.470822, 8.118294], [1.47171, 1.470348, 16.231961], [4.181307, 1.470846, 8.118509], [4.18082, 1.470363, 16.232035], [1.444825, 4.206133, 48.364936], [1.470947, 4.181154, 8.118279], [1.471671, 4.181628, 16.231946], [4.181268, 4.181178, 8.118494], [4.180781, 4.181661, 16.23202], [-0.000218, 3.7e-05, 2.138733], [0.0003, 3.7e-05, 10.219206], [0.000269, 3.7e-05, 18.322967], [2.826274, 2.826037, 2.033641], [2.826017, 2.826037, 10.076779], [2.826245, 2.826037, 18.186614], [1.355602, 1.355506, 4.092234], [1.355371, 1.355154, 12.177707], [1.339422, 1.360094, 20.287281], [4.296564, 1.355571, 4.09214], [4.29705, 1.355178, 12.177491], [4.313144, 1.360118, 20.287293], [1.355562, 4.29647, 4.092218], [1.355331, 4.296822, 12.177691], [1.339382, 4.291882, 20.287265], [4.296524, 4.296453, 4.092125], [4.29701, 4.296846, 12.177476], [4.313104, 4.291906, 20.287278], [5.652237, 5.651963, 6.031583], [5.652081, 5.651963, 14.135976], [2.826132, 2.825963, 6.191708], [2.826364, 2.825963, 14.278403], [2.826231, 2.825963, 22.379717], [0.000602, 0.0, 0.003872], [0.000127, 0.0, 8.118394], [0.000238, 0.0, 16.227769], [2.826127, 2.826, 8.118394], [2.826259, 2.826, 16.230066], [4.4e-05, 0.0, 4.082037], [0.00019, 0.0, 12.177591], [0.000278, 0.0, 20.252262], [2.826242, 2.826, 4.106266], [2.82619, 2.826, 12.177591], [2.826258, 2.826, 20.276761], [2.826336, 3e-06, 2.08325], [2.826145, 3e-06, 10.147997], [2.82626, 3e-06, 18.279368], [0.000743, 2.826003, 2.083033], [0.000173, 2.826003, 10.147988], [0.000264, 2.826003, 18.251073], [2.826194, 5.651997, 6.110374], [2.826236, 5.651997, 14.207185], [-3e-05, 2.825997, 6.110314], [0.000208, 2.825997, 14.207194], [0.000227, 2.825997, 22.251811], [1.401411, 1.423456, 24.329802], [1.413458, 1.412932, 32.31569], [1.416453, 1.416933, 40.295924], [4.251274, 1.423564, 24.329795], [4.239458, 1.413068, 32.31613], [4.235292, 1.416214, 40.295501], [4.206259, 1.444451, 0.065035], [1.401193, 4.228408, 24.329802], [1.41324, 4.238932, 32.31569], [1.416235, 4.234931, 40.295924], [4.251056, 4.228572, 24.329795], [4.23924, 4.239068, 32.31613], [4.235074, 4.235922, 40.295501], [4.206041, 4.207685, 0.065035], [5.652256, 5.651653, 26.334516], [5.651841, 5.651653, 34.313975], [5.652258, 5.651653, 42.272057], [2.826228, 2.825653, 26.329278], [2.826857, 2.825653, 34.313975], [2.826503, 2.825653, 42.291392], [1.416185, 1.414968, 28.326409], [1.413458, 1.412932, 36.31226], [1.417381, 1.415486, 44.271908], [4.236671, 1.415119, 28.326336], [4.239458, 1.413068, 36.31182], [4.237437, 1.416471, 44.271727], [1.415967, 4.236896, 28.326409], [1.41324, 4.238932, 36.31226], [1.417163, 4.236378, 44.271908], [4.236453, 4.237017, 28.326336], [4.23924, 4.239068, 36.31182], [4.237219, 4.235665, 44.271727], [0.000291, 0.000347, 22.343974], [0.00017, 0.000347, 30.323098], [0.000857, 0.000347, 38.310106], [-0.00081, 0.000347, 46.235962], [2.826499, 2.826347, 30.321803], [2.825841, 2.826347, 38.310106], [2.826883, 2.826347, 46.280285], [0.000198, 0.0, 24.284295], [0.000349, 0.0, 32.31591], [-0.001475, 0.0, 40.315182], [2.826195, 2.826, 24.359447], [2.826349, 2.826, 32.31591], [2.824387, 2.826, 40.273568], [2.82718, 2.826, -0.084421], [0.000323, 0.0, 28.304739], [0.000349, 0.0, 36.31204], [0.001011, 0.0, 44.308605], [2.82635, 2.826, 28.34502], [2.826349, 2.826, 36.31204], [2.827089, 2.826, 44.232169], [2.826257, 5.651693, 26.335278], [2.825677, 5.651693, 34.313975], [2.826338, 5.651693, 42.282193], [0.000284, 2.825693, 26.352106], [0.001021, 2.825693, 34.313975], [-0.000555, 2.825693, 42.281841], [2.826209, 0.000307, 22.259303], [2.826342, 0.000307, 30.322259], [2.827021, 0.000307, 38.310106], [2.826439, 0.000307, 46.259917], [5.652302, 2.826307, 30.323807], [5.651677, 2.826307, 38.310106], [5.652791, 2.826307, 46.258769]]}}, "run_times": ["r²SCAN relaxation of a strained layer in the DFT code, 4 runs (20 atoms): 16 to 40 s each on 16 vCPUs (AMD EPYC, Intel Xeon).", "r²SCAN bands and permittivity of a strained layer in the DFT code, 2 runs (20 atoms): 78 to 151 s each on 16 vCPUs (Intel Xeon).", "r²SCAN, HSE06, dielectric-dependent hybrid and spin–orbit levels of a strained layer in the DFT code, 2 runs (20 atoms): 92 to 274 s each on 16 vCPUs (AMD EPYC, Intel Xeon).", "r²SCAN relaxation of the superlattice (120 atoms): 358 s on 16 vCPUs (Intel Xeon)."]}